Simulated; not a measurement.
{"formula": "SrZnSb", "space_group": "C2/m", "property": "electronic permittivity and Born charges", "method": {"name": "HSE06 perturbation theory, with the ions held, on the structure from r²SCAN+rVV10", "program": "dft", "known_error": "In our tests of HSE06 on 19 crystals without moments, the electronic permittivity was typically 2% from the measured one, and at worst 35% too low."}, "notes": ["The structure's stability wasn't tested in HSE06.", "The values leave out spin–orbit coupling.", "The remaining notes are on the crystal's structure and ground state.", "Without spin–orbit coupling, a narrow gap in r²SCAN+rVV10 of a compound of Sb, Te, Hg or Tl can be too wide as well as too narrow."], "caution": "Some of these results are doubtful; see the notes after them.", "values": {"electronic_permittivity": null, "refractive_index": null, "principal_refractive_indices": null, "birefringence": null, "reflectance_below_the_gap": null, "electronic_polarisability_Å3_per_formula_unit": null, "electronic_permittivity_tensor": null, "born_charges_e": null}, "structure": {"cell": {"a": 11.036, "b": 4.645, "c": 6.903, "beta": 99.2}, "sites": [["Sr", "4i", 0.122, 0, 0.2694], ["Zn", "4i", 0.3976, 0, 0.0644], ["Sb", "4i", 0.1731, 0, 0.7631]], "relaxed_in": "r²SCAN+rVV10", "starting_structure": "a calculated one from the Alexandria database"}, "ground_state": {"method": "r²SCAN+rVV10", "program": "dft", "energy_above_hull_meV_per_atom": 90, "magnetic_order": "none"}, "notes_on_the_results": {"notes": ["Those differ slightly, which adds to the error of any difference between the runs, and can by itself fail a check.", "The numbers that follow are only as calculated, and are too unsure to count as results. The response to a field didn't converge with the k-points of our usual mesh, and no finer one was run.", "Electronic permittivity ε∞, with the ions held: 12.09 along b, and from 8.65 to 11.99 in the plane of a and c, with a mean of 10.91. Well below the gap and above the vibrations, the mean gives a refractive index of 3.303, and the birefringence is 0.536.", "Born charges in e, as means over directions: Sr +2.19 (principal values +2.01, +2.15 and +2.39), Zn +1.25 (principal values +0.35, +1.56 and +1.83), Sb −3.43 (principal values −3.88, −3.84 and −2.58).", "Where the gap without exact exchange is narrow or closed, as it is here, HSE06's electronic permittivity can be far off."]}, "run_times": {"this_property": ["HSE06 single point (6 atoms, 50 k-points): 16 s on 16 vCPUs (AMD EPYC).", "HSE06 DFPT permittivity and Born charges with their ground state (6 atoms, 50 k-points): 12 min on 16 vCPUs (AMD EPYC).", "r²SCAN DFPT permittivity and Born charges with their ground state (6 atoms, 50 k-points): 2.9 min on 4 vCPUs (Intel Xeon).", "r²SCAN DFPT permittivity and Born charges with their ground state (6 atoms, 240 k-points, further k-points of its own for the field's response): 57 s on 16 vCPUs (AMD EPYC).", "Together these used 3.6 vCPU-hours."]}}